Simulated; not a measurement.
{"material": "amorphous SiO₂/largely crystalline HfO₂ with an oxide layer of 75% P and 25% Pa", "family": "dipole layers between amorphous silica and largely crystalline hafnia", "design": {"dopant": "P", "codopant": "Pa", "share": 25}, "added_cations_1e14_per_cm2": {"P": 5.44, "Pa": 1.81}, "method": "Learned potentials made this structure. NEP89 quenched the two films, and PET-MAD relaxed them, and then, with every mass set to 25 u, melted the middle of the stack at 5000 K, held it at 3200 K for 4.5 ps, cooled it to 1400 K in 9 ps and then to 100 K, and relaxed it. r²SCAN at 500 eV (PAW, Γ point, dipole correction) then relaxed it for up to 12 steps, towards 0.12 eV/Å. Atoms tagged 0 stayed where the potentials put them, and those tagged 2 moved as one body. The undoped stacks' and crystalline oxides' values were calculated beforehand in the DFT code, with the same PAW files. A threshold shift is the vacuum step of a blank, which is the same stack with a layer of HfO₂, less this stack's. In trials with P alone, no chain of bonds joined the silica to the hafnia in 3 of 16 cells. The shift of such a cell is that of two separate faces with the oxide between them, and not of a bonded gate stack.", "check_against_measurements": "This method missed its check: for six elements, differences between mean shifts were 0.32 V off, where 0.25 was allowed and predicting no change gives 0.44. That supports a large change's direction, and not its size. The other quantities are unchecked. No measured shift was compared for P. No measured shift was compared for Pa.", "limits": "There is no silicon channel, gate metal or fixed charge, and the layer was put at the interface by hand. The potentials have no explicit long-range electrostatics. PET-MAD's energies favour large dipoles more than r²SCAN's do, so it probably exaggerates differences between layers. The slab's free faces can set its gap. The melt's height is fixed by an assumed volume for each oxide, which the added thickness mostly repeats.", "note": "This is one small glass. Its step scatters from glass to glass by 0.6 to 1.2 V, depending on the layer, so only the mean of many is a prediction. A state's shares are as the DFT code divides it among the atoms, and another division would give other shares.", "zero_of_the_shifts": "The blank only adds HfO₂ to HfO₂, which should shift nothing, yet its vacuum step lies 0.26 ± 0.05 V from that of the stack with no layer, for an unknown cause. So the zero of these shifts is unsure by about that much, and those from the blank were mostly more negative than the measured ones.", "threshold_shift_of_all_cells_V": {"mean": -0.594, "standard_error": 0.094, "cells": 126, "mean_from_the_stack_with_no_layer": -0.326}, "r2SCAN": {"vacuum_step_hafnia_less_silica_eV": -3.458, "slab_gap_eV": 0.304, "highest_filled_state_shares": {"O": 0.92, "Si": 0.07, "Hf": 0.0, "P": 0.0, "Pa": 0.01}, "lowest_empty_state_shares": {"O": 0.1, "Si": 0.0, "Hf": 0.0, "P": 0.01, "Pa": 0.89}, "threshold_shift_V": 2.07, "largest_force_left_eV_per_angstrom": 0.114, "dopants": {"P": {"effective_coordination_number": 3.91, "oxygen_bond_angstrom": 1.538, "share_of_its_oxygens_on_Si": 0.13, "share_of_its_oxygens_on_Hf": 0.43}, "Pa": {"effective_coordination_number": 4.1, "oxygen_bond_angstrom": 2.1, "share_of_its_oxygens_on_Si": 0.2, "share_of_its_oxygens_on_Hf": 0.0}}, "Si_O_Si_bridges": 45, "oxygens_on_one_Si": 6, "O_O_bonds": 0}, "structure_from_the_learned_potentials": {"cell_angstrom": [10.5, 10.5, 30.0], "elements": "O O O Si O O Si Si O O O O O O Si O O Si Si O O O Si O O Si Si Si Si O O O Si Si O O O O O O O O O Si O Si O O O O O O Si Si Si O Si O Si O Si O O Si O Si Si O O O O O O O Hf O O O Hf O O O Hf O O O O Hf Hf Hf O Hf Hf Hf O Hf Hf O Hf O Hf Hf O O O Hf Hf O O O O O Hf O O O Hf O O O Hf Hf O Hf O Hf Hf O O O O O O O O O Hf O O O O O O O O O P O O O O P O P O O Pa O O O O O O O O P O Pa O P P O", "tags": "0010101110110011100001100000111101010111100011001100110001111111000011002121222112111212221121211121112122122111121222122221211111122211222212121111111111111111111111111111", "positions_angstrom": [[1.993, 1.491, 8.767], [4.124, 2.274, 7.37], [1.915, 9.338, 12.18], [9.264, 4.665, 5.845], [0.318, 10.483, 14.46], [5.684, 2.677, 5.338], [4.856, 10.086, 9.405], [3.913, 4.285, 10.892], [8.294, 0.788, 10.335], [8.797, 4.752, 7.4], [8.665, 8.81, 9.766], [1.054, 5.777, 9.642], [2.145, 7.383, 7.83], [10.11, 0.345, 8.522], [5.606, 5.778, 8.976], [9.975, 8.798, 12.541], [3.342, 3.517, 9.638], [0.971, 0.713, 7.759], [4.201, 2.12, 5.764], [4.209, 0.537, 5.402], [8.827, 8.846, 5.855], [3.9, 0.481, 12.352], [8.716, 10.297, 9.114], [0.707, 1.694, 6.476], [6.186, 9.282, 5.834], [2.077, 8.446, 6.597], [9.853, 7.606, 6.165], [4.667, 9.713, 6.223], [4.94, 1.542, 11.552], [7.459, 7.673, 11.673], [8.506, 6.326, 13.566], [6.568, 4.46, 9.016], [0.854, 7.152, 8.794], [9.056, 3.959, 11.131], [7.365, 2.613, 7.469], [4.784, 5.545, 10.418], [4.688, 10.034, 7.811], [3.644, 9.36, 10.226], [1.047, 6.782, 12.12], [0.735, 8.275, 10.034], [4.876, 1.123, 9.978], [10.065, 7.369, 7.791], [2.804, 2.816, 5.191], [7.881, 3.848, 8.387], [4.594, 3.103, 11.796], [7.979, 1.269, 11.856], [1.689, 9.894, 7.202], [1.978, 3.761, 7.468], [0.064, 4.341, 11.536], [4.731, 5.937, 7.7], [3.549, 8.567, 5.922], [7.71, 10.076, 7.858], [3.492, 9.424, 11.837], [1.203, 5.433, 11.238], [2.926, 2.761, 8.337], [8.186, 3.61, 5.172], [1.425, 3.113, 6.083], [6.163, 9.39, 10.062], [9.558, 9.811, 13.739], [8.577, 0.365, 13.038], [7.224, 8.173, 10.134], [8.552, 2.761, 12.072], [6.394, 1.256, 12.135], [0.746, 8.306, 11.669], [9.304, 6.249, 5.429], [7.235, 2.443, 5.847], [7.643, 9.903, 6.248], [7.726, 0.898, 5.556], [8.9, 3.479, 9.6], [2.669, 4.908, 11.74], [0.268, 4.088, 5.512], [0.856, 7.983, 5.614], [8.225, 4.813, 24.775], [4.189, 1.318, 21.14], [1.681, 3.06, 24.399], [9.631, 2.938, 19.374], [8.223, 1.314, 24.771], [0.209, 10.062, 23.014], [9.596, 8.311, 23.3], [1.242, 0.736, 17.982], [4.115, 2.626, 15.007], [0.207, 3.063, 23.012], [5.614, 8.61, 18.577], [1.696, 1.353, 20.815], [9.461, 5.03, 20.918], [2.932, 10.068, 22.816], [1.359, 9.296, 20.06], [1.682, 10.061, 24.401], [1.682, 6.56, 24.395], [6.932, 6.561, 24.403], [1.708, 3.043, 18.756], [2.919, 3.078, 20.74], [4.348, 8.313, 23.298], [2.994, 10.102, 20.765], [2.976, 8.313, 24.767], [8.006, 10.023, 20.565], [8.044, 6.668, 20.76], [9.508, 10.012, 19.112], [6.928, 3.061, 24.4], [4.619, 4.213, 17.005], [7.925, 3.062, 20.553], [0.269, 4.707, 19.396], [0.533, 1.312, 24.827], [6.773, 8.145, 20.254], [2.976, 4.811, 24.766], [9.595, 1.311, 23.3], [0.122, 1.177, 19.622], [5.784, 8.315, 24.828], [5.458, 3.06, 23.01], [3.781, 8.245, 21.196], [9.302, 1.165, 21.176], [7.061, 8.644, 17.0], [5.418, 1.37, 19.387], [2.934, 6.563, 22.812], [6.743, 10.323, 18.92], [5.46, 6.563, 23.013], [4.343, 1.311, 23.3], [0.535, 4.814, 24.825], [9.696, 5.111, 17.56], [8.183, 10.062, 22.816], [6.931, 10.062, 24.4], [9.594, 4.812, 23.3], [8.226, 8.311, 24.773], [5.576, 4.687, 18.753], [0.535, 8.309, 24.826], [3.084, 6.43, 20.599], [0.381, 8.388, 18.714], [6.797, 2.897, 18.852], [1.593, 8.464, 17.112], [6.837, 1.358, 20.892], [6.93, 4.938, 20.435], [8.182, 6.562, 22.817], [0.21, 6.561, 23.006], [5.784, 4.811, 24.824], [4.349, 9.991, 19.302], [1.24, 6.63, 19.326], [4.347, 4.811, 23.296], [5.782, 1.311, 24.826], [2.929, 3.057, 22.813], [2.974, 1.313, 24.776], [4.116, 4.864, 21.258], [8.18, 3.065, 22.816], [9.23, 8.304, 21.169], [5.462, 10.062, 23.007], [4.604, 6.508, 19.168], [8.657, 6.962, 16.19], [7.623, 6.291, 12.402], [7.174, 5.72, 17.768], [3.615, 1.557, 17.885], [9.013, 7.116, 18.731], [8.55, 9.045, 14.914], [2.908, 8.669, 16.28], [4.275, 8.255, 12.636], [7.592, 8.106, 15.676], [6.133, 5.92, 12.666], [2.931, 10.105, 15.728], [4.558, 6.548, 13.941], [8.103, 5.29, 11.29], [4.147, 8.43, 17.15], [2.984, 7.697, 15.108], [6.42, 7.605, 14.876], [1.523, 2.408, 13.202], [1.694, 4.678, 20.771], [4.433, 3.235, 19.493], [1.771, 2.441, 16.288], [2.181, 1.934, 17.654], [6.693, 6.994, 9.221], [2.211, 1.228, 14.389], [3.253, 5.024, 15.003], [4.376, 4.048, 15.475], [8.601, 6.154, 17.535], [5.601, 4.737, 14.812]]}, "structure_after_r2SCAN": {"cell_angstrom": [10.5, 10.5, 30.0], "elements": "O O O Si O O Si Si O O O O O O Si O O Si Si O O O Si O O Si Si Si Si O O O Si Si O O O O O O O O O Si O Si O O O O O O Si Si Si O Si O Si O Si O O Si O Si Si O O O O O O O Hf O O O Hf O O O Hf O O O O Hf Hf Hf O Hf Hf Hf O Hf Hf O Hf O Hf Hf O O O Hf Hf O O O O O Hf O O O Hf O O O Hf Hf O Hf O Hf Hf O O O O O O O O O Hf O O O O O O O O O P O O O O P O P O O Pa O O O O O O O O P O Pa O P P O", "tags": "0010101110110011100001100000111101010111100011001100110001111111000011002121222112111212221121211121112122122111121222122221211111122211222212121111111111111111111111111111", "positions_angstrom": [[1.993, 1.491, 8.767], [4.124, 2.274, 7.37], [1.929, 9.261, 12.214], [9.264, 4.665, 5.845], [0.205, 10.364, 14.44], [5.684, 2.677, 5.338], [4.834, 10.064, 9.392], [3.891, 4.236, 10.897], [8.277, 0.793, 10.32], [8.797, 4.752, 7.4], [8.65, 8.808, 9.752], [1.04, 5.775, 9.646], [2.145, 7.383, 7.83], [10.11, 0.345, 8.522], [5.589, 5.726, 9.021], [9.926, 8.807, 12.442], [3.292, 3.516, 9.653], [0.971, 0.713, 7.759], [4.201, 2.12, 5.764], [4.209, 0.537, 5.402], [8.827, 8.846, 5.855], [3.944, 0.33, 12.344], [8.716, 10.3, 9.104], [0.707, 1.694, 6.476], [6.186, 9.282, 5.834], [2.077, 8.446, 6.597], [9.853, 7.606, 6.165], [4.667, 9.713, 6.223], [4.902, 1.485, 11.554], [7.452, 7.668, 11.651], [8.644, 6.389, 13.478], [6.623, 4.452, 9.12], [0.854, 7.152, 8.794], [9.136, 3.926, 11.062], [7.365, 2.613, 7.469], [4.828, 5.482, 10.54], [4.688, 10.034, 7.811], [3.603, 9.307, 10.164], [0.968, 6.746, 12.114], [0.75, 8.278, 10.028], [4.816, 1.094, 9.983], [10.065, 7.369, 7.791], [2.804, 2.816, 5.191], [7.881, 3.848, 8.387], [4.482, 3.027, 11.826], [7.952, 1.3, 11.82], [1.689, 9.894, 7.202], [1.978, 3.761, 7.468], [0.156, 4.224, 11.506], [4.627, 5.786, 7.836], [3.549, 8.567, 5.922], [7.71, 10.076, 7.858], [3.496, 9.312, 11.766], [1.2, 5.411, 11.228], [2.926, 2.761, 8.337], [8.186, 3.61, 5.172], [1.425, 3.113, 6.083], [6.135, 9.388, 10.086], [9.449, 9.756, 13.659], [8.531, 0.382, 13.006], [7.205, 8.171, 10.105], [8.515, 2.803, 12.033], [6.372, 1.283, 12.117], [0.72, 8.274, 11.648], [9.304, 6.249, 5.429], [7.235, 2.443, 5.847], [7.643, 9.903, 6.248], [7.726, 0.898, 5.556], [8.956, 3.433, 9.548], [2.695, 4.963, 11.75], [0.268, 4.088, 5.512], [0.856, 7.983, 5.614], [8.023, 4.58, 24.45], [4.019, 1.098, 20.83], [1.478, 2.827, 24.074], [9.597, 2.675, 19.103], [8.02, 1.081, 24.446], [0.007, 9.828, 22.689], [9.393, 8.077, 22.975], [0.898, 0.914, 17.558], [4.171, 2.33, 14.716], [0.005, 2.829, 22.687], [5.453, 8.348, 18.29], [1.554, 1.19, 20.43], [9.298, 4.758, 20.644], [2.73, 9.835, 22.491], [1.175, 9.326, 19.504], [1.479, 9.828, 24.076], [1.479, 6.327, 24.07], [6.73, 6.328, 24.078], [1.722, 3.14, 18.388], [2.794, 2.887, 20.384], [4.145, 8.08, 22.972], [2.831, 9.922, 20.414], [2.773, 8.08, 24.442], [7.81, 9.757, 20.237], [7.897, 6.413, 20.443], [9.292, 9.671, 18.763], [6.726, 2.827, 24.075], [4.545, 3.936, 16.69], [7.831, 2.808, 20.202], [0.149, 4.446, 19.106], [0.33, 1.079, 24.502], [6.616, 7.902, 19.984], [2.773, 4.577, 24.44], [9.393, 1.078, 22.975], [-0.033, 0.762, 19.311], [5.582, 8.082, 24.502], [5.255, 2.827, 22.684], [3.533, 8.034, 20.861], [9.119, 0.91, 20.841], [6.903, 8.36, 16.783], [5.293, 1.146, 19.071], [2.732, 6.33, 22.486], [6.597, 10.082, 18.614], [5.258, 6.33, 22.688], [4.14, 1.077, 22.975], [0.332, 4.581, 24.5], [9.651, 4.904, 17.242], [7.981, 9.828, 22.491], [6.728, 9.828, 24.074], [9.391, 4.578, 22.975], [8.023, 8.078, 24.448], [5.5, 4.444, 18.392], [0.332, 8.075, 24.501], [2.937, 6.199, 20.268], [0.224, 8.113, 18.335], [6.73, 2.637, 18.511], [1.421, 8.211, 16.743], [6.672, 1.131, 20.584], [6.812, 4.693, 20.093], [7.98, 6.328, 22.492], [0.008, 6.328, 22.68], [5.581, 4.578, 24.499], [4.239, 9.769, 19.04], [1.123, 6.484, 19.082], [4.144, 4.578, 22.97], [5.579, 1.078, 24.501], [2.726, 2.824, 22.487], [2.772, 1.08, 24.45], [3.955, 4.641, 20.951], [7.977, 2.832, 22.49], [9.079, 8.061, 20.873], [5.259, 9.829, 22.682], [4.512, 6.256, 18.866], [8.609, 6.825, 15.969], [7.77, 6.286, 12.31], [7.109, 5.411, 17.391], [3.351, 1.337, 17.754], [8.873, 6.826, 18.478], [8.386, 8.952, 14.762], [2.79, 8.39, 15.97], [4.269, 8.067, 12.469], [7.482, 7.911, 15.439], [6.348, 5.738, 12.585], [2.843, 9.829, 15.43], [4.569, 6.254, 13.568], [8.351, 5.374, 11.182], [3.941, 8.19, 16.961], [2.974, 7.384, 14.856], [6.325, 7.386, 14.641], [1.5, 2.049, 12.832], [1.539, 4.484, 20.512], [4.403, 3.031, 19.24], [1.854, 2.445, 15.934], [2.03, 1.949, 17.34], [6.647, 6.985, 9.227], [2.126, 0.977, 14.141], [3.289, 4.743, 14.617], [4.385, 3.761, 15.142], [8.52, 5.905, 17.226], [5.619, 4.482, 14.548]]}, "run_times": ["melt and quench of 2 cells with the learned potential PET-MAD, 64 runs (172 atoms): 2,131 to 17,304 s each on 4 vCPUs (AMD EPYC, Intel Xeon).", "r²SCAN relaxation, 128 runs (172 atoms): 285 to 2,963 s each on 16 vCPUs (AMD EPYC, Intel Xeon).", "HSE06 single point, 4 runs (172 atoms): 396 to 627 s each on 16 vCPUs (AMD EPYC)."]}